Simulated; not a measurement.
{"formula": "La2AuSn", "space_group": "Amm2", "property": "plasma frequency and Fermi velocity", "method": {"name": "r²SCAN", "program": "The DFT code and BoltzTraP2 26.3.1", "known_error": "In our tests on 28 metals, its plasma frequencies missed the measured ones by 13% in the median and were mostly too high, most of all in the magnets Fe and FeSn, at 1.7 and 2.6 times the measured."}, "notes": ["BoltzTraP2 interpolated the bands from 268 irreducible k-points. The sums over the Fermi surface are at 300 K, without spin–orbit coupling. The plasma frequency is Drude's, unscreened. All electrons are taken to have one mean free path λ, which isn't calculated. Correlations that make electrons heavier are left out."], "values": {"plasma_frequency_eV": 2.45, "rms_fermi_velocity_1e5_m_per_s": 2.93, "resistivity_times_mean_free_path_1e-16_ohm_m2": 26.6, "lowest_plasma_frequency_eV": 1.85, "highest_plasma_frequency_eV": 2.89, "resistivity_times_mean_free_path_along_best_axis_1e-16_ohm_m2": 21.9, "resistivity_times_mean_free_path_along_worst_axis_1e-16_ohm_m2": 37.0}, "structure": {"cell": {"a": 4.622, "b": 4.479, "c": 11.757}, "sites": [["La", "2a", 0, 0, 0], ["La", "2b", 0.5, 0, 0.2756], ["Au", "2a", 0, 0, 0.7278], ["Sn", "2b", 0.5, 0, 0.5612]], "relaxed_in": "r²SCAN", "starting_structure": "a calculated one from the Open Quantum Materials Database"}, "ground_state": {"method": "r²SCAN", "program": "dft", "energy_above_hull_meV_per_atom": 40, "magnetic_order": "none"}, "notes_on_the_results": {"notes": ["The plasma frequency is 2.89 eV along b, 2.49 along a and 1.85 along c, with a root mean square of 2.45. On their own k-mesh, these sums have 0.81 states per eV and atom at the Fermi level.", "The resistivity times λ is 21.9 × 10⁻¹⁶ Ω m² along b, 25.0 along a and 37.0 along c, with a harmonic mean of 26.6."]}, "run_times": {"this_property": ["r²SCAN single point with band energies, 3 runs (4 atoms, 420 k-points): from 20 s (bands at 116 k-points) to 43 s (bands at 320 k-points) on 4 vCPUs (AMD EPYC), summing to 92 s.", "BoltzTraP2, band interpolation and Boltzmann transport, 2 runs (4 atoms, 5 bands): 3 s (268 irreducible k-points) and 4 s (116 irreducible k-points) on 4 vCPUs.", "Together these used 6.6 vCPU-minutes."]}}